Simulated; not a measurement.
{"formula": "C15H14ClN3O5", "space_group": "P-1", "property": "orbital make-up of the electronic states", "method": {"name": "r²SCAN+rVV10, with Löwdin's projections of the states", "program": "our DFT code", "known_error": "In our tests on 61 crystals, our DFT code and VASP agreed within 0.05 eV on a centre and 1 point on a share nine times in ten, but another choice of orbitals often changes a share by 10 to 60% of itself, and typically moves a centre by 0.1 eV, or by 0.3 for an early metal's d and 0.7 for a metal's p."}, "notes": ["Our DFT code projects the states on free atoms' orbitals, made orthogonal by Löwdin's method, and our own script averages over energy, so counts and shares are approximate.", "A shell's centre is the mean energy of the middle 80% of its filled states, over all its element's atoms, and its marks are the means around their 10% and 90% points. Its count includes its share of the bonds, so a formally empty shell has one too.", "What a shell has below the lowest energy that is counted, as in the 2s bands of N, O and F, is left out, so its count can be short.", "Energies are from the valence-band top, and states are counted down to −12 eV. A shell may have gaps between its marks, so its centre is a mean and needn't be a level. Weight in a distant band can pull a mark far out, and the centre too.", "The shares of the highest filled and the lowest empty state are means over any states that are degenerate with them. Those within 0.3 eV can differ, since a flatter band nearby can outweigh that state.", "The rest of the states lies in shells that aren't named, such as most elements' outer s, or in no orbital, as between the atoms."], "caution": "The crystal's structure or ground state is in some doubt; see the notes after the results.", "values": {"filled_shells": {"C 2p": {"electrons_per_atom": 2.7, "centre_eV": -5.05, "lower_mark_eV": -9.3, "upper_mark_eV": -1.2}, "H 1s": {"electrons_per_atom": 0.6, "centre_eV": -6.02, "lower_mark_eV": -9.6, "upper_mark_eV": -3.0}, "O 2p": {"electrons_per_atom": 4.5, "centre_eV": -3.93, "lower_mark_eV": -8.3, "upper_mark_eV": -1.3}, "N 2p": {"electrons_per_atom": 2.8, "centre_eV": -5.85, "lower_mark_eV": -9.8, "upper_mark_eV": -1.0}, "Cl 3p": {"electrons_per_atom": 5.0, "centre_eV": -3.44, "lower_mark_eV": -6.8, "upper_mark_eV": -1.5}}, "shares_within_0.3_eV_of_the_valence_band_top_percent": {"C 2p": 64, "O 2p": 19, "N 2p": 12, "H 1s": 2, "Cl 3p": 2, "the rest": 1}, "shares_within_0.3_eV_of_the_conduction_band_bottom_percent": {"O 2p": 41, "C 2p": 28, "N 2p": 26, "Cl 3p": 2, "the rest": 3}, "shares_of_the_highest_filled_state_percent": {"C 2p": 68, "O 2p": 17, "N 2p": 9, "Cl 3p": 3, "H 1s": 2, "the rest": 1}, "shares_of_the_lowest_empty_state_percent": {"O 2p": 40, "C 2p": 30, "N 2p": 25, "Cl 3p": 2, "H 1s": 1, "the rest": 3}}, "structure": {"cell": {"a": 6.932, "b": 6.888, "c": 15.187, "alpha": 84.82, "beta": 90.45, "gamma": 83.37}, "sites": [["C", "2i", 0.0213, 0.3365, 0.2833], ["C", "2i", 0.0535, 0.1652, 0.3387], ["C", "2i", 0.0766, 0.3362, 0.1955], ["C", "2i", 0.1429, 0.997, 0.3047], ["C", "2i", 0.1572, 0.1644, 0.1597], ["C", "2i", 0.1929, 0.9927, 0.2169], ["C", "2i", 0.2054, 0.1661, 0.0668], ["C", "2i", 0.3001, 0.3348, 0.539], ["C", "2i", 0.2966, 0.0798, 0.7583], ["C", "2i", 0.3119, 0.8605, 0.8993], ["C", "2i", 0.3221, 0.1089, 0.6674], ["C", "2i", 0.3476, 0.8957, 0.8033], ["C", "2i", 0.4002, 0.9534, 0.6211], ["C", "2i", 0.4276, 0.7393, 0.7571], ["C", "2i", 0.4536, 0.7702, 0.6669], ["H", "2i", 0.0471, 0.5299, 0.6925], ["H", "2i", 0.0099, 0.1601, 0.407], ["H", "2i", 0.2103, 0.308, 0.0292], ["H", "2i", 0.2298, 0.2397, 0.498], ["H", "2i", 0.2312, 0.2032, 0.7913], ["H", "2i", 0.2413, 0.487, 0.5215], ["H", "2i", 0.2632, 0.8597, 0.1927], ["H", "2i", 0.3327, 0.1541, 0.9186], ["H", "2i", 0.4113, 0.469, 0.9116], ["H", "2i", 0.4139, 0.9717, 0.5501], ["H", "2i", 0.4571, 0.3171, 0.5283], ["H", "2i", 0.4156, 0.6867, 0.0572], ["H", "2i", 0.4693, 0.5955, 0.7911], ["H", "2i", 0.5154, 0.6487, 0.6315], ["O", "2i", 0.1511, 0.8307, 0.4437], ["O", "2i", 0.2607, 0.2924, 0.6301], ["O", "2i", 0.2653, 0.6712, 0.3352], ["O", "2i", 0.3055, 0.6943, 0.9371], ["O", "2i", 0.4764, 0.3398, 0.9003], ["N", "2i", 0.1886, 0.8205, 0.3648], ["N", "2i", 0.2366, 0.004, 0.0305], ["N", "2i", 0.2819, 0.0238, 0.9436], ["Cl", "2i", 0.0439, 0.5562, 0.1299]], "relaxed_in": "r²SCAN+rVV10", "starting_structure": "a measured one from the Crystallography Open Database"}, "ground_state": {"method": "r²SCAN+rVV10", "program": "our DFT code", "energy_above_hull_meV_per_atom": 360, "magnetic_order": "none"}, "notes_on_the_results": {"notes": ["The remaining notes are on the crystal's structure and ground state.", "Its volume ends 8% smaller than in the measured structure from which it began. The calculation leaves out thermal and zero-point expansion.", "In our tests on crystals of molecules, so narrow a gap in r²SCAN+rVV10 was typically 25 to 40% narrower than HSE06's, which may itself be too narrow."]}, "run_times": {"this_property": ["Our DFT code, r²SCAN+rVV10 single point with density of states (76 atoms, 48 k-points, 256-point k-mesh for the density of states): 6.2 min on 16 vCPUs (Intel Xeon)."]}}